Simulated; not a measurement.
{"film": "amorphous In–Zn oxide (In:Zn = 2:1)", "defect": "two H in an oxygen vacancy", "method": "Plane-wave PAW DFT in VASP 6.6.1, with the potentials In_d, Ga_d_GW, Zn, O and H, at 450 eV, in a periodic amorphous cell of about 72 metal atoms, made self-consistent at the one k-point (¼, ¼, ¼). Each run begins with a rough one in PBEsol, which in a charged cell gives a BRMIX warning, as it starts from neutral atoms. Every run is a single point at a structure that r²SCAN relaxed in our DFT code, in a cell that a learned potential had quenched. A defect's structure is a minimum from a search about one site. It needn't be the lowest there, nor its charge the stable one. The cell has one defect for about 100 O, and a uniform background cancels any charge. Its O are matched to the perfect film's by the least movement, which also names any vacant site, and a distance from the defect is from the nearest of that site and its H. r²SCAN and LAK are meta-GGAs, and HSE06 is a screened hybrid. A shift is a core electron's binding energy, as XPS sees it, less its element's mean in the perfect cell. An initial-state shift has no hole, and is that of the depth of r²SCAN's 1s level, for the metals too. A shift with the hole comes from the cost in total energy of taking an electron from one atom's O 1s, In 3d, Ga 2p or Zn 2p shell and out of the cell, while the valence electrons relax, without spin, and the atoms and the other core electrons are held. That cost less the 1s level's depth is set against its mean over eight O, or two atoms of that metal, drawn at random from the perfect cell, and the difference is added to the initial-state shift. A defect's cell is aligned with the perfect one on the levels of the half of the atoms that lie furthest from the defect. The atoms described are any hydroxyl's O, the nearest metal to any H on metal and, where electrons are trapped, the nearby metal or pair of metals whose spheres gain most s electrons in r²SCAN. Beside an H, those must also match the metals that hold the electrons in our DFT code. If that leaves no O or no metal, the most changed one is added, which is that within 4 Å whose 1s level the defect moves most, up or down. In, Ga and Zn count as bonded to O within 2.65, 2.35 and 2.5 Å, and to H within 2.45, 2.2 and 2.25, and H to O within 1.3. Sites with no such form, which can be most of them, give no value. Two sites that lead to one form count once, and a quantity is over those that have it in all its methods.", "film's_making": "The film is modelled by 8 cubic, periodic and stoichiometric cells of 168 atoms, with no surface and no hydrogen of their own. A learned potential cooled each from a melt, at 30 K/ps from 1,900 to 700 K, at no pressure. Most compositions were cooled more slowly, but those like this one then tend to crystallise. r²SCAN relaxed the cells to zero pressure, though a cube keeps a shear stress of about 1 GPa, and aged them: it put a vacancy (neutral, and +2) or a proton at each O, or a hydride beside each metal atom, relaxed, undid that and relaxed again, and kept any form that was over 0.04 eV lower with no O–O or metal–metal bond. A wider search can still find lower ones. A sputtered or ALD film isn't made so, and its structure may differ.", "known_errors": "An initial-state shift can have the wrong sign beside a defect: in our first 450 or so defects, r²SCAN's hole added 0.4 to 1.0 eV at a hydroxyl, and took 0.3 to 1.0 eV from a metal with trapped electrons, 0.2 ± 0.1 from a hydride's metal and 0.1 ± 0.2 from an O beside a vacancy. Beside a charged defect that was alone, with no free carriers, the shifts would be roughly 0.2 eV higher for each positive charge and lower for each negative one, which can be 100% of them, and that isn't added. The few drawn atoms leave the zero of the shifts with a hole unsure by about 0.04 eV, or 8% of a shift of 0.5 eV. In five defects' cells, a cutoff of 600 eV or four k-points moved r²SCAN's shifts by at most 0.01 eV, or 2% of their mean size. Between gases, such shifts were within about 5% of those of PySCF with all electrons, though each metal had only two or three gases. No larger cell was tried, and no second code has repeated a film.", "lab_check": "Against hydroxyls' measured O 1s shifts in eight crystalline hydroxides and oxyhydroxides, r²SCAN's were 14% (0.16 eV) off on average, mostly too small, which passes our bar of 25%. LAK's and HSE06's were 12% off. In amorphous InGaZnO₄, ZnGa₂O₄ and ZnAl₂O₄, seven separations of O 1s from a metal's line, less the same in that metal's own oxide, were 92% (0.23 eV) off in r²SCAN, which misses that bar, though the sources themselves scatter by 0.1 to 0.3 eV. The shifts of metal–metal bonds in GaSe and InSe had the right sign and were 33% too small, but are too few for a test. No shift at a vacancy or a hydride was checked.", "summary_of": "XPS shifts", "density_g/cm³": 6.48, "cells": 8, "the In 3d shift of the nearest metal to an H on metal at charge +2, with the hole, in eV": {"values": 6, "how_many_of_those_are_of_a_form_that": {"leaves a lasting rearrangement of the film": 2}, "mean": {"r²SCAN": -0.03, "LAK": -0.04, "HSE06": -0.04}, "standard_deviation": {"r²SCAN": 0.23, "LAK": 0.25, "HSE06": 0.23}, "least": {"r²SCAN": -0.33, "LAK": -0.36, "HSE06": -0.36}, "most": {"r²SCAN": 0.27, "LAK": 0.3, "HSE06": 0.29}}, "the In 3d shift of the nearest metal to an H on metal at charge 0, with the hole, in eV": {"values": 12, "how_many_of_those_are_of_a_form_that": {"relaxes to another structure in HSE06": 2, "leaves a lasting rearrangement of the film": 3}, "mean": {"r²SCAN": -0.06, "LAK": -0.07, "HSE06": -0.07}, "standard_deviation": {"r²SCAN": 0.26, "LAK": 0.28, "HSE06": 0.28}, "least": {"r²SCAN": -0.55, "LAK": -0.59, "HSE06": -0.57}, "most": {"r²SCAN": 0.22, "LAK": 0.25, "HSE06": 0.27}, "mean_by_the_atom's_neighbours,_or_for_a_hydroxyl's_H_by_its_O's": {"4 O and 1 H (6 values)": {"r²SCAN": 0.07, "LAK": 0.07, "HSE06": 0.07}, "5 O and 1 H (5 values)": {"r²SCAN": -0.27, "LAK": -0.28, "HSE06": -0.3}}}, "the O 1s shift of a hydroxyl's O at charge +2, with the hole, in eV": {"values": 8, "how_many_of_those_are_of_a_form_that": {"leaves a lasting rearrangement of the film": 2}, "mean": {"r²SCAN": 1.51, "LAK": 1.68, "HSE06": 1.52}, "standard_deviation": {"r²SCAN": 0.35, "LAK": 0.34, "HSE06": 0.35}, "least": {"r²SCAN": 1.15, "LAK": 1.29, "HSE06": 1.16}, "most": {"r²SCAN": 2.05, "LAK": 2.24, "HSE06": 2.08}}, "the O 1s shift of the most changed O within 4 Å at charge 0, with the hole, in eV": {"values": 8, "how_many_of_those_are_of_a_form_that": {"relaxes to another structure in HSE06": 1, "leaves a lasting rearrangement of the film": 2}, "mean": {"r²SCAN": -0.26, "LAK": -0.27, "HSE06": -0.28}, "standard_deviation": {"r²SCAN": 0.37, "LAK": 0.38, "HSE06": 0.4}, "least": {"r²SCAN": -0.85, "LAK": -0.86, "HSE06": -0.87}, "most": {"r²SCAN": 0.31, "LAK": 0.31, "HSE06": 0.36}}, "the Zn 2p shift of the nearest metal to an H on metal at charge 0, with the hole, in eV": {"values": 4, "how_many_of_those_are_of_a_form_that": {"leaves a lasting rearrangement of the film": 1}, "mean": {"r²SCAN": 0.17, "LAK": 0.14, "HSE06": 0.17}, "standard_deviation": {"r²SCAN": 0.14, "LAK": 0.11, "HSE06": 0.12}, "least": {"r²SCAN": 0.03, "LAK": 0.05, "HSE06": 0.03}, "most": {"r²SCAN": 0.35, "LAK": 0.28, "HSE06": 0.31}}, "the change from the perfect film in the mean initial-state shift of the O other than a hydroxyl's within 4 Å of the defect at charge +2, in eV": {"values": 8, "how_many_of_those_are_of_a_form_that": {"leaves a lasting rearrangement of the film": 2}, "mean": {"r²SCAN": 0.14}, "standard_deviation": {"r²SCAN": 0.05}, "least": {"r²SCAN": 0.04}, "most": {"r²SCAN": 0.19}}, "the change from the perfect film in the mean initial-state shift of the O within 4 Å of the defect at charge 0, in eV": {"values": 8, "how_many_of_those_are_of_a_form_that": {"relaxes to another structure in HSE06": 1, "leaves a lasting rearrangement of the film": 2}, "mean": {"r²SCAN": 0.0}, "standard_deviation": {"r²SCAN": 0.11}, "least": {"r²SCAN": -0.11}, "most": {"r²SCAN": 0.24}}, "the change from the perfect film in the number of the cell's O other than a hydroxyl's with an initial-state shift of over +0.8 eV at charge +2": {"values": 8, "how_many_of_those_are_of_a_form_that": {"leaves a lasting rearrangement of the film": 2}, "mean": {"r²SCAN": 0.38}, "standard_deviation": {"r²SCAN": 0.74}, "least": {"r²SCAN": -1.0}, "most": {"r²SCAN": 1.0}}, "the change from the perfect film in the number of the cell's O with an initial-state shift of over +0.8 eV at charge 0": {"values": 8, "how_many_of_those_are_of_a_form_that": {"relaxes to another structure in HSE06": 1, "leaves a lasting rearrangement of the film": 2}, "mean": {"r²SCAN": 0.0}, "standard_deviation": {"r²SCAN": 0.53}, "least": {"r²SCAN": -1.0}, "most": {"r²SCAN": 1.0}}}